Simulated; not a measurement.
{"formula": "LaY2Sb2", "space_group": "P4/mbm", "property": "electric field gradients and quadrupole couplings", "method": {"name": "r²SCAN+rVV10", "program": "dft", "known_error": "These runs use the DFT code's usual PAW data, as the ground state did."}, "notes": ["The gradients are for atoms at rest. Vzz is the tensor's principal value of largest size. A coupling is the size of eQVzz/h, for the isotope's tabulated quadrupole moment Q (Stone, IAEA, INDC(NDS)-0833, 2021).", "Spin–orbit coupling is left out, which can move the gradients at and beside Sb. In our tests it moved some heavy elements' by next to nothing, and Bi's in Bi₂Se₃ by over half.", "The gradients are those of the magnetic state, whose order, uneven filling of the orbitals or slight distortion can give a site a gradient or an asymmetry that the structure's symmetry forbids. Where it makes a site's atoms differ, the largest is given. An NQR line leaves out the hyperfine field of that order, which would split it.", "The remaining notes are on the crystal's structure and ground state.", "r²SCAN+rVV10 can give a metal moments that are too large, or that the real one lacks, and can choose the wrong order."], "caution": "Some of these results are doubtful; see the notes after them.", "values": {"sites": {"La": {"Vzz_1e21_V_per_m2": 12.6, "asymmetry": 0.0, "isotope": "139La", "quadrupole_coupling_size_MHz": 62.5, "highest_NQR_line_MHz": 13.4}, "Y": {"Vzz_1e21_V_per_m2": 3.19, "asymmetry": 0.13}, "Sb": {"Vzz_1e21_V_per_m2": -6.68, "asymmetry": 0.84, "Vzz_axis": "at right angles to c", "isotope": "121Sb", "quadrupole_coupling_size_MHz": 87.7, "highest_NQR_line_MHz": 23.8}}}, "structure": {"cell": {"a": 8.476, "c": 4.081}, "sites": [["La", "2a", 0, 0, 0], ["Y", "4h", 0.1513, 0.6513, 0.5], ["Sb", "4g", 0.3532, 0.8532, 0]], "relaxed_in": "r²SCAN+rVV10", "starting_structure": "a calculated one from the Alexandria database"}, "ground_state": {"method": "r²SCAN+rVV10", "program": "dft", "energy_above_hull_meV_per_atom": 77, "magnetic_order": "antiferromagnetic"}, "notes_on_the_results": {"notes": ["At La and Y, a coarser mesh of k-points may change the gradient by up to a quarter, or by 0.04 × 10²¹ V/m² where it is small.", "Where the asymmetry is near 1, Vzz's sign and axis say little."]}, "run_times": {"this_property": ["r²SCAN+rVV10 single point with electric field gradients (20 atoms, 320 k-points, spin-polarised): 2.7 min on 16 vCPUs (Intel Xeon).", "r²SCAN+rVV10 single point with electric field gradients on a coarser k-mesh as a check (20 atoms, 150 k-points, spin-polarised): 1.9 min on 4 vCPUs (Intel Xeon).", "Together these used 51 vCPU-minutes."]}}